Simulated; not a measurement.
{"formula": "NaGaBr4", "space_group": "Pnma", "property": "effective masses", "method": {"name": "r²SCAN+rVV10 without spin–orbit coupling or phonons, as the bare bands' conductivity masses, averaged over each edge's carriers at 300 K", "program": "The DFT code and BoltzTraP2 26.3.1", "known_error": "In our tests against HSE06 with spin–orbit coupling, r²SCAN's mean masses were 8% off for the electrons of 12 semiconductors and 13% off for the holes of nine, which were mostly too light."}, "notes": ["A carrier's mass is the harmonic mean over directions.", "The distance to the next band is the least at one k-point, among the states within 0.1 eV of the edge.", "The remaining notes are on the crystal's structure and ground state.", "The gap of a halide in r²SCAN+rVV10 is typically 25 to 35% too narrow, by our tests."], "values": {"electron_mass_mₑ": 0.55, "electron_masses_by_direction_mₑ": {"along b": 0.39, "along a": 0.7, "along c": 0.71}, "electron_density_of_states_mass_mₑ": 0.54, "effective_density_of_conduction_states_at_300_K_per_cm3": 1e+19, "conduction_bottom_at": "Γ", "distance_to_the_next_conduction_band_eV": 0.2, "hole_mass_mₑ": 2.9, "hole_masses_by_direction_mₑ": {"along b": 1.3, "along c": 5.3, "along a": 17}, "hole_density_of_states_mass_mₑ": 5.5, "effective_density_of_valence_states_at_300_K_per_cm3": 3.2e+20, "valence_top_at": "Γ", "distance_to_the_next_valence_band_eV": 0.0}, "structure": {"cell": {"a": 13.708, "b": 7.376, "c": 7.336}, "sites": [["Na", "4c", 0.153, 0.25, 0.0503], ["Ga", "4c", 0.3992, 0.25, 0.2972], ["Br", "4c", 0.037, 0.25, 0.3854], ["Br", "4c", 0.4476, 0.25, 0.6034], ["Br", "8d", 0.2008, 0.4987, 0.7346]], "relaxed_in": "r²SCAN+rVV10", "starting_structure": "a calculated one from the Materials Project"}, "ground_state": {"method": "r²SCAN+rVV10", "program": "dft", "energy_above_hull_meV_per_atom": 0, "magnetic_order": "none"}, "run_times": {"this_property": ["r²SCAN+rVV10 single point with band energies, 6 runs (24 atoms, 18 k-points): from 12 s (bands at 22 k-points) to 56 s (bands at 320 k-points) on 16 vCPUs (AMD EPYC), summing to 3.5 min.", "BoltzTraP2, band interpolation and Boltzmann transport (24 atoms, 17 bands, 387 irreducible k-points): 6 s on 4 vCPUs (AMD EPYC).", "Together these used 56 vCPU-minutes."]}}